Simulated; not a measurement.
{"formula": "CaMgP2Se6", "space_group": "R3", "property": "refractive index and optical absorption", "method": {"name": "r²SCAN+rVV10 by independent particles, moved to HSE06's gap, without excitons, local fields, phonons or spin–orbit coupling", "program": "dft", "known_error": "In our tests on 54 crystals with direct gaps over 1.2 eV, it missed the refractive index measured below the gap by 3% on average, while Abbe numbers were about a quarter too high, and absorption near the edge was often only half the measured."}, "notes": ["Local fields would lower the index and the absorption most for light polarised perpendicular to its layers. In our tests on four layered semiconductors, that index less the one within the layers was 0.2 to 0.6 too high, so a large birefringence may be half the real one, and a small one many times too small or of the wrong sign.", "The onsets share the error of HSE06's gap. In our tests on 150 semiconductors to which it gave 1 to 4 eV, HSE06 missed the measured gap by 0.3 eV on average, and was up to about 1 eV too narrow in ionic ones.", "Coordinates of k are in the reciprocal axes of the conventional cell.", "The remaining notes are on the crystal's structure and ground state.", "The gap in r²SCAN+rVV10 is typically 20 to 30% too narrow, by our tests."], "structure": {"cell": {"a": 6.579, "c": 20.338}, "sites": [["Ca", "3a", 0, 0, 0], ["Mg", "3a", 0, 0, 0.3408], ["P", "3a", 0, 0, 0.615], ["P", "3a", 0, 0, 0.7251], ["Se", "9b", 0.0044, 0.6327, 0.9175], ["Se", "9b", 0.0228, 0.3397, 0.4236]], "relaxed_in": "r²SCAN+rVV10", "starting_structure": "a calculated one from the Materials Project"}, "values": {"refractive_index_at_long_wavelengths": 2.46, "electronic_permittivity": 6.04, "refractive_index_at_589_nm": 2.61, "refractive_index_at_589_nm_by_polarisation": {"across c": 2.72, "along c": 2.37}, "birefringence_at_long_wavelengths": 0.29, "birefringence_at_589_nm": 0.346, "abbe_number": 13, "onset_of_direct_absorption_at_1_per_μm_eV": 3.39, "onset_above_band_gap_eV": 0.31, "onset_of_direct_absorption_at_10_per_μm_eV": 3.76, "direct_absorption_at_589_nm_per_μm": 0, "efficiency_of_an_ideal_solar_cell_0.5_μm_thick_by_direct_absorption_percent": 2.1}, "ground_state": {"method": "r²SCAN+rVV10", "program": "dft", "energy_above_hull_meV_per_atom": 28, "magnetic_order": "none"}, "notes_on_the_results": {"notes": ["Every transition is moved up by 0.60 eV, which makes the least direct gap 3.08 eV, as in HSE06. That is also its band gap.", "The transition across r²SCAN+rVV10's least direct gap, at a point near k = (0.67, −0.34, 0.38), is weak: its Kane energy 2|p|²/m is 0.01 eV, as a mean over polarisations (0.02 across c and 0.00 along c). The first transition at that point whose mean Kane energy is 1 eV or more lies 1.11 eV higher.", "Direct absorption that is under 1 per μm, but can still matter in a thick piece, begins at the least direct gap of 3.08 eV.", "Some polarisation reaches 1 per μm at 3.31 eV, and at 3.45 eV all of them do, a spread of 0.14 eV. By axis, it is first reached at 3.31 eV across c and 3.45 eV along c.", "Up to 10 eV, the mean ε₂, smoothed, has peaks of 12 at 5.1 eV, 8.4 at 5.7 eV and 8.7 at 8.5 eV.", "Sunlight (AM1.5G) offers 1.4 mA/cm² above the band gap of 3.08 eV, of which a film 500 nm thick on a mirror, with no reflection at its front, absorbs 0.8. With only the radiative loss of a perfect absorber with that gap, a film's efficiency would be 2.1%."]}, "run_times": {"this_property": ["HSE06 single point with band energies (10 atoms, 50 k-points, bands at 5 k-points): 34 s on 16 vCPUs (AMD EPYC).", "r²SCAN+rVV10 single point with independent-particle optics, 2 runs (10 atoms, 81 k-points): 43 s (1 k-point for the optics, 23 empty bands) and 6.5 min (52 empty bands) on 4 vCPUs (AMD EPYC).", "Together these used 38 vCPU-minutes."]}}